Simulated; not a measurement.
{"material": "amorphous Mo₆₇Nb₃₃", "family": "amorphous metals", "design": {"base": "Mo", "second": "Nb", "second_percent": 33, "third": null, "third_percent": 0, "fourth": null, "fourth_percent": 0}, "nominal_atomic_percent": {"Mo": 67.0, "Nb": 33.0}, "method": "One cell of this glass, which learned potentials quenched from the melt and DFT then relaxed. One cell's values scatter about the glass's. So fast a quench leaves more disorder than a real glass has, and the composition may really crystallise or unmix. VASP then calculated the cells in r²SCAN at one k-point, without spin. A cell counts as relaxed if no force is over 0.15 eV/Å. For the moduli, our DFT code relaxed the atoms of this cell further, to a tolerance of 0.01 eV/Å, in r²SCAN at one k-point, at VASP's volume and with spin treated as in VASP. No atom moved by more than 0.02 Å. Our DFT code then relaxed the atoms again under each of six strains, at ±1%. A cell gives no moduli if an atom then moves by over 0.15 Å. One k-point is coarse for a metal, so a finer mesh could move the moduli either way. The moduli are Voigt's averages, an upper bound. Neighbours are counted within the mean of their solid-angle shells, and their means are over the atoms. The mean bond length averages each kind of bond's median. The formation energy is from the elements' crystals and molecules, whose runs had their own cutoff and k-meshes, with no correction.", "check_against_measurements": {"summary": "Against measurements on amorphous metals, this method's mean error, and its root-mean-square error in a change, were: density 3% high and 9% (31 cases); Young's modulus 9% low and 17% (58 cases, and 2 with no value). Over amorphous materials of all sorts, they were 1% high and 2% for 50 bond lengths, and 1% high and 13% for 53 coordination numbers. No formation energy or thermal conductivity was compared. Magnetisations were compared almost only for alloys rich in Fe, Co and Ni. The spins start parallel, so a dilute alloy can keep a moment here and really be no ferromagnet, as Co₄₅Y₅₅ did, with 0.12 T. Moduli for which DFT relaxed the atoms under strain, as here, weren't compared with measurements. In those that were, a learned potential proposed how the atoms shift, which relaxes them less fully, and so gives stiffer values. So this record's method is probably further below measured moduli, on average, than that comparison shows.", "properties": {"density": {"bar": "missed, with an error in a change of 9%, against a bar of 5.5% and 80% for predicting no change", "least_change_taken_as_resolved": "10%"}, "Young's modulus": {"bar": "unchecked", "least_change_taken_as_resolved": "22%"}}}, "atoms_in_the_cell": {"Mo": 69, "Nb": 34}, "density_g_per_cm3": 9.327, "youngs_modulus_gpa": 122.156, "mean_coordination": 12.971, "mean_bond_length_angstrom": 2.95, "formation_energy_ev_per_atom": 0.267, "bulk_modulus_gpa": 209.96, "shear_modulus_gpa": 43.533, "failures": [], "structure_from_the_learned_potential": {"cubic_cell_side_angstrom": 12.026, "positions_angstrom": {"Mo": [[8.154, 2.269, 11.494], [2.534, 3.638, 2.351], [2.797, 0.739, 11.344], [9.952, 7.892, 5.609], [11.855, 11.073, 3.663], [5.551, 0.273, 2.756], [2.854, 6.885, 7.026], [2.582, 11.91, 8.793], [6.251, 1.801, 7.096], [2.125, 9.192, 4.984], [4.52, 1.552, 9.155], [9.047, 2.784, 6.28], [3.285, 1.237, 1.836], [4.538, 10.649, 1.068], [6.082, 3.52, 9.865], [10.669, 0.99, 8.167], [9.84, 9.799, 7.816], [3.805, 6.0, 9.344], [2.473, 5.63, 0.069], [1.007, 11.919, 6.364], [6.247, 11.227, 5.411], [7.85, 1.883, 1.941], [4.204, 5.75, 1.93], [10.644, 4.189, 8.394], [6.939, 8.399, 4.533], [9.318, 6.975, 8.458], [8.251, 4.104, 3.631], [11.361, 10.336, 0.829], [11.81, 2.599, 6.339], [1.784, 10.636, 1.132], [9.678, 12.013, 2.585], [1.53, 6.181, 2.806], [10.327, 1.52, 0.643], [4.728, 8.391, 8.898], [1.359, 4.687, 7.258], [5.412, 6.082, 11.312], [0.867, 6.843, 5.302], [6.877, 0.538, 9.7], [10.78, 2.986, 10.673], [2.625, 11.323, 3.503], [10.596, 5.097, 6.06], [6.366, 8.937, 11.517], [0.807, 7.697, 0.182], [7.278, 11.606, 0.189], [11.744, 9.619, 5.861], [8.394, 6.947, 2.574], [7.705, 4.503, 7.666], [1.901, 10.026, 10.727], [0.411, 8.612, 2.98], [8.942, 10.55, 5.078], [8.536, 2.352, 8.921], [5.42, 6.545, 6.508], [3.528, 4.743, 4.8], [4.739, 9.077, 6.26], [4.733, 9.837, 3.708], [7.773, 9.619, 9.585], [5.464, 11.007, 7.982], [8.409, 4.745, 10.309], [1.592, 7.63, 9.735], [1.363, 2.778, 11.892], [10.501, 0.578, 5.41], [3.65, 11.669, 5.948], [10.699, 6.067, 10.719], [4.02, 7.312, 4.321], [5.442, 3.189, 2.725], [9.844, 9.089, 3.198], [6.353, 3.814, 5.445], [0.075, 10.716, 8.496], [10.604, 7.388, 1.194]], "Nb": [[0.15, 0.125, 10.942], [0.532, 1.083, 1.802], [10.645, 5.964, 3.568], [1.488, 1.571, 4.287], [0.836, 2.04, 8.95], [0.842, 5.029, 10.017], [7.36, 10.47, 2.64], [4.39, 1.951, 4.661], [7.401, 8.915, 7.065], [8.924, 9.599, 0.433], [8.219, 11.957, 7.319], [8.078, 6.179, 5.746], [6.849, 4.583, 0.927], [11.975, 4.573, 1.096], [5.951, 7.826, 1.764], [4.816, 10.859, 10.449], [2.919, 3.507, 9.622], [5.541, 1.398, 0.043], [6.75, 6.684, 8.96], [10.446, 2.725, 3.508], [9.421, 4.494, 1.042], [8.34, 7.073, 11.459], [11.795, 7.304, 7.843], [0.818, 4.181, 4.445], [2.632, 2.225, 6.776], [6.109, 5.751, 3.71], [2.494, 9.57, 7.747], [9.527, 11.836, 10.286], [4.628, 4.13, 7.388], [7.631, 1.27, 4.443], [2.959, 8.383, 2.084], [3.714, 8.167, 11.488], [4.15, 3.564, 0.063], [10.828, 8.933, 10.395]]}}, "structure_relaxed_by_dft": {"cubic_cell_side_angstrom": 12.03, "positions_angstrom": {"Mo": [[8.222, 2.155, 11.507], [2.473, 3.631, 2.325], [2.795, 0.778, 11.304], [9.994, 7.918, 5.553], [11.983, 11.018, 3.543], [5.594, 0.32, 2.913], [2.774, 6.79, 7.121], [2.615, 11.861, 8.698], [6.262, 1.825, 7.158], [2.123, 9.186, 4.96], [4.481, 1.536, 9.212], [9.052, 2.81, 6.292], [3.347, 1.304, 1.785], [4.651, 10.685, 1.16], [6.065, 3.476, 9.879], [10.601, 0.96, 8.212], [9.838, 9.828, 7.801], [3.816, 5.98, 9.437], [2.409, 5.6, 0.049], [1.028, 11.94, 6.261], [6.244, 11.225, 5.541], [7.883, 1.875, 1.965], [4.255, 5.787, 1.801], [10.642, 4.18, 8.394], [6.906, 8.415, 4.554], [9.264, 6.964, 8.452], [8.265, 4.08, 3.618], [11.463, 10.306, 0.743], [11.832, 2.627, 6.345], [1.978, 10.609, 0.965], [9.738, 0.068, 2.632], [1.59, 6.162, 2.793], [10.401, 1.546, 0.668], [4.57, 8.378, 8.96], [1.281, 4.662, 7.219], [5.404, 6.21, 11.47], [0.866, 6.88, 5.266], [6.814, 0.465, 9.766], [10.746, 2.986, 10.653], [2.646, 11.358, 3.434], [10.53, 5.125, 6.07], [6.322, 8.867, 11.373], [0.919, 7.755, 0.225], [7.208, 11.491, 0.275], [11.718, 9.679, 5.841], [8.447, 6.912, 2.532], [7.738, 4.549, 7.617], [1.835, 9.975, 10.558], [0.4, 8.597, 2.937], [8.95, 10.575, 5.137], [8.47, 2.378, 8.947], [5.397, 6.522, 6.541], [3.561, 4.736, 4.724], [4.704, 9.029, 6.396], [4.794, 9.864, 3.846], [7.872, 9.595, 9.57], [5.438, 10.977, 8.031], [8.367, 4.739, 10.335], [1.521, 7.58, 9.705], [1.359, 2.761, 11.888], [10.515, 0.581, 5.5], [3.65, 11.671, 5.926], [10.688, 6.088, 10.692], [4.036, 7.262, 4.381], [5.413, 3.213, 2.673], [9.854, 9.114, 3.154], [6.342, 3.819, 5.442], [0.029, 10.755, 8.436], [10.637, 7.399, 1.132]], "Nb": [[0.172, 0.12, 10.909], [0.57, 1.027, 1.769], [10.634, 5.977, 3.514], [1.514, 1.634, 4.226], [0.802, 1.998, 8.937], [0.786, 5.018, 9.982], [7.464, 10.595, 2.815], [4.406, 1.988, 4.694], [7.427, 8.864, 7.057], [8.905, 9.603, 0.463], [8.209, 11.969, 7.392], [8.089, 6.194, 5.671], [6.832, 4.392, 0.81], [11.973, 4.605, 1.062], [6.064, 8.009, 1.798], [4.679, 10.843, 10.561], [2.918, 3.513, 9.557], [5.595, 1.38, 0.086], [6.685, 6.609, 9.011], [10.484, 2.736, 3.526], [9.415, 4.496, 1.053], [8.355, 7.093, 11.46], [11.729, 7.35, 7.778], [0.769, 4.272, 4.466], [2.623, 2.221, 6.728], [6.141, 5.761, 3.642], [2.356, 9.527, 7.624], [9.525, 11.766, 10.405], [4.607, 4.132, 7.39], [7.65, 1.299, 4.521], [3.062, 8.496, 2.259], [3.626, 8.201, 11.599], [4.167, 3.576, 12.018], [10.868, 8.962, 10.401]]}}, "run_times": ["tight r²SCAN relaxation in our DFT code, 4 runs (97 to 103 atoms): 76 to 121 s each on 16 vCPUs (AMD EPYC, Intel Xeon).", "r²SCAN relaxations in our DFT code at a strain of each sign, 19 runs (97 to 103 atoms): 68 to 254 s each on 16 vCPUs (AMD EPYC, Intel Xeon)."]}